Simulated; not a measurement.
{"material": "amorphous La₆₈Zr₃₂ oxide", "family": "amorphous high-κ oxides", "design": {"base": "La", "second": "Zr", "second_percent": 32, "third": null, "third_percent": 0, "fourth": null, "fourth_percent": 0, "nitrogen": 0}, "nominal_atomic_percent": {"La": 25.56, "O": 62.41, "Zr": 12.03}, "method": "One cell of this glass, which learned potentials quenched from the melt and DFT then relaxed. One cell's values scatter about the glass's. Springs kept the hot anions from pairing. So fast a quench leaves more disorder than a real glass has, and the composition may really crystallise or unmix. VASP then calculated the cells in r²SCAN+rVV10 at one k-point, without spin. A cell counts as relaxed if no force is over 0.15 eV/Å. A learned potential proposes how the ions follow a strain or a field, and directions in which it slides are pinned. That can leave one cell's modulus a fifth too high. The moduli are Voigt's averages, an upper bound. Neighbours are counted within 1.32 times the cation's usual distance to its three nearest anions, and their means are over the cations. The mean bond length averages each kind of bond's median. The formation energy is from the elements' crystals and molecules, whose runs had their own cutoff and k-meshes, with no correction. The electrons' responses are plain r²SCAN's. The spectrum is of independent electrons on a finer mesh, with the empty bands raised by HSE06's shift. Tauc's line is fitted where α is 30,000 to 200,000 per cm, and no gap is given where it ends well below the cells' lowest transitions. The index is at 633 nm, from ε∞ in a finite field, with that spectrum's dispersion.", "check_against_measurements": {"summary": "Against measurements on dense films and bulk glasses of oxides and oxynitrides, this method's mean error, and its root-mean-square error in a change, were: density 1% low and 5% (45 cases); Young's modulus 18% low and 21% (29 cases); index 1% high and 3% (34 cases); dielectric constant κ 3% low and 37% (76 cases); Tauc gap 13% low and 23% (31 cases, and 1 with no value). Over amorphous materials of all sorts, they were 1% high and 2% for 50 bond lengths, and 1% high and 13% for 53 coordination numbers. No formation energy or thermal conductivity was compared.", "properties": {"density": {"bar": "met", "least_change_taken_as_resolved": "12%"}, "Young's modulus": {"bar": "missed, with an error in a change of 21% (23% among films), against a bar of 11% and 64% for predicting no change", "least_change_taken_as_resolved": "26%"}, "refractive index": {"bar": "missed, with an error in a change of 4.1% among films, against a bar of 3.5% and 19% for predicting no change", "least_change_taken_as_resolved": "7%"}, "dielectric constant κ": {"bar": "missed, with an error in a change of 37% (45% among films), against a bar of 15% and 90% for predicting no change", "least_change_taken_as_resolved": "57%"}, "Tauc gap": {"bar": "missed, with an error in a change of 23%, against a bar of 9% and 39% for predicting no change", "least_change_taken_as_resolved": "26%"}, "mean bond length": {"bar": "missed, with an error in a change of 2.7% among films, against a bar of 2% and 22% for predicting no change", "least_change_taken_as_resolved": "4%"}, "mean coordination number": {"bar": "missed, with an error in a change of 13% (15% among films), against a bar of 10% and 69% for predicting no change", "least_change_taken_as_resolved": "17%"}}}, "known_limit": "In the comparison with measurements, five of nine films with much La or Zr had a calculated κ of 1.6 to 1.8 times the measured one, though two of LaLuO₃ had a third too little. So a rise in κ that comes from adding either may not be real.", "atoms_in_the_cell": {"La": 24, "O": 60, "Zr": 12}, "density_g_per_cm3": 6.003, "youngs_modulus_gpa": 98.783, "mean_coordination": 6.611, "mean_bond_length_angstrom": 2.377, "formation_energy_ev_per_atom": -3.706, "static_dielectric_constant": 26.75, "refractive_index": 2.101, "tauc_gap_ev": 4.986, "bulk_modulus_gpa": 95.948, "shear_modulus_gpa": 37.181, "electronic_dielectric_constant": 4.273, "hse06_gap_between_levels_at_gamma_ev": 4.752, "failures": [], "structure_from_the_learned_potential": {"cubic_cell_side_angstrom": 11.452, "positions_angstrom": {"La": [[0.802, 2.114, 8.749], [1.862, 4.894, 10.533], [1.029, 1.032, 0.715], [1.457, 8.167, 1.062], [1.855, 2.478, 5.073], [9.903, 4.078, 6.857], [0.553, 5.009, 2.838], [3.874, 11.31, 7.283], [3.879, 7.521, 8.837], [10.563, 7.163, 8.842], [4.309, 11.068, 3.162], [9.298, 7.604, 0.813], [5.818, 2.64, 5.285], [9.745, 3.896, 10.869], [7.563, 10.479, 5.635], [6.934, 5.474, 9.361], [9.093, 11.201, 9.972], [5.118, 2.437, 10.455], [10.949, 11.001, 6.707], [4.958, 5.863, 0.548], [5.866, 9.769, 10.755], [8.534, 10.747, 2.104], [9.688, 1.956, 4.165], [10.139, 7.728, 4.418]], "O": [[3.825, 5.18, 2.667], [11.048, 3.697, 4.608], [3.22, 10.331, 5.277], [11.157, 8.477, 10.936], [8.064, 8.672, 3.249], [8.225, 1.12, 0.569], [0.43, 2.943, 11.106], [1.994, 10.071, 2.831], [3.693, 2.116, 6.633], [6.122, 3.787, 3.043], [3.632, 3.758, 0.397], [6.898, 6.6, 1.851], [10.516, 9.644, 8.61], [3.043, 2.624, 9.281], [7.369, 1.058, 3.323], [1.475, 8.146, 8.788], [2.154, 4.961, 4.716], [6.118, 6.567, 4.451], [11.283, 0.351, 10.265], [8.804, 2.836, 8.975], [6.088, 0.603, 6.534], [8.738, 3.532, 2.365], [9.004, 6.099, 10.536], [1.583, 3.744, 7.035], [4.041, 1.819, 3.905], [2.699, 5.598, 8.208], [5.111, 1.639, 1.343], [9.596, 10.881, 4.499], [5.583, 9.621, 1.636], [5.895, 6.795, 7.605], [11.151, 6.379, 6.479], [9.625, 6.153, 2.707], [4.409, 9.792, 8.952], [10.716, 0.534, 2.109], [0.443, 5.865, 0.688], [11.16, 4.769, 9.1], [1.901, 2.809, 2.491], [8.149, 2.51, 6.05], [5.837, 7.472, 10.442], [1.076, 7.279, 3.433], [1.517, 11.262, 8.117], [5.907, 3.112, 8.036], [8.658, 0.008, 7.591], [4.692, 4.833, 9.628], [3.052, 6.903, 11.217], [10.955, 1.853, 6.921], [6.647, 0.607, 9.553], [4.592, 4.639, 5.924], [1.924, 10.313, 11.348], [6.792, 3.785, 0.053], [10.594, 9.13, 2.357], [3.95, 7.892, 3.438], [8.497, 5.838, 7.703], [8.379, 5.317, 5.036], [5.798, 9.804, 4.363], [0.467, 0.739, 4.615], [0.408, 9.333, 5.098], [8.397, 8.298, 6.099], [2.926, 7.206, 5.883], [8.178, 9.608, 11.417]], "Zr": [[0.102, 10.619, 3.426], [0.904, 9.891, 9.63], [7.13, 2.371, 1.682], [1.553, 5.707, 6.523], [2.314, 8.667, 4.55], [6.122, 8.254, 3.076], [7.791, 5.224, 3.122], [4.04, 5.982, 4.49], [3.872, 3.851, 7.812], [7.312, 6.67, 6.254], [7.445, 1.663, 7.922], [3.887, 3.151, 2.294]]}}, "structure_relaxed_by_dft": {"cubic_cell_side_angstrom": 11.423, "positions_angstrom": {"La": [[0.801, 2.102, 8.742], [1.826, 4.909, 10.508], [1.062, 1.03, 0.724], [1.471, 8.157, 1.078], [1.832, 2.465, 5.076], [9.889, 4.07, 6.838], [0.544, 4.998, 2.831], [3.872, 11.301, 7.284], [3.875, 7.498, 8.805], [10.493, 7.174, 8.773], [4.3, 11.052, 3.147], [9.313, 7.566, 0.797], [5.813, 2.634, 5.27], [9.711, 3.881, 10.859], [7.555, 10.435, 5.613], [6.906, 5.453, 9.34], [9.085, 11.199, 9.952], [5.095, 2.409, 10.425], [10.931, 10.965, 6.685], [4.937, 5.842, 0.55], [5.863, 9.75, 10.727], [8.486, 10.703, 2.085], [9.669, 1.945, 4.133], [10.101, 7.695, 4.427]], "O": [[3.804, 5.172, 2.661], [11.002, 3.702, 4.595], [3.214, 10.311, 5.278], [11.165, 8.474, 10.899], [8.041, 8.647, 3.291], [8.198, 1.109, 0.551], [0.418, 2.951, 11.108], [1.99, 10.058, 2.822], [3.704, 2.121, 6.608], [6.104, 3.784, 3.014], [3.581, 3.735, 0.389], [6.878, 6.584, 1.839], [10.479, 9.614, 8.593], [3.054, 2.564, 9.232], [7.336, 1.056, 3.305], [1.441, 8.105, 8.708], [2.155, 4.951, 4.73], [6.099, 6.558, 4.439], [11.286, 0.342, 10.245], [8.839, 2.757, 8.979], [6.088, 0.606, 6.525], [8.722, 3.525, 2.306], [8.983, 6.091, 10.487], [1.59, 3.744, 7.034], [4.024, 1.825, 3.9], [2.682, 5.583, 8.203], [5.072, 1.622, 1.335], [9.573, 10.844, 4.479], [5.604, 9.626, 1.64], [5.858, 6.767, 7.579], [11.095, 6.366, 6.439], [9.603, 6.134, 2.705], [4.392, 9.773, 8.945], [10.686, 0.531, 2.088], [0.392, 5.875, 0.686], [11.142, 4.768, 9.048], [1.881, 2.793, 2.493], [8.14, 2.504, 6.036], [5.821, 7.457, 10.408], [1.089, 7.25, 3.434], [1.511, 11.23, 8.08], [5.911, 3.12, 8.05], [8.645, 0.0, 7.575], [4.646, 4.824, 9.619], [3.028, 6.897, 11.196], [10.968, 1.844, 6.886], [6.607, 0.599, 9.519], [4.61, 4.637, 5.926], [1.958, 10.291, 11.307], [6.764, 3.77, 0.037], [10.568, 9.099, 2.334], [3.94, 7.876, 3.42], [8.461, 5.802, 7.685], [8.353, 5.312, 5.023], [5.777, 9.784, 4.36], [0.456, 0.743, 4.58], [0.402, 9.302, 5.085], [8.398, 8.274, 6.16], [2.929, 7.201, 5.896], [8.187, 9.58, 11.375]], "Zr": [[0.09, 10.588, 3.406], [0.907, 9.849, 9.605], [7.102, 2.357, 1.664], [1.542, 5.712, 6.524], [2.316, 8.658, 4.556], [6.097, 8.235, 3.076], [7.769, 5.21, 3.108], [4.025, 5.977, 4.494], [3.863, 3.852, 7.788], [7.289, 6.65, 6.244], [7.431, 1.649, 7.9], [3.863, 3.15, 2.287]]}}, "run_times": ["melt and quench on the learned potential PET-MAD-S 1.6 (with VASP's single points, to correct its pressure), 6 runs (96 to 101 atoms): 7,356 to 13,930 s each on 4 vCPUs (AMD EPYC).", "r²SCAN+rVV10 relaxation in VASP, 6 runs (96 to 101 atoms): 693 to 10,953 s each on 16 vCPUs (AMD EPYC, Intel Xeon).", "r²SCAN response to a field in VASP, 4 runs (96 to 101 atoms): 2,155 to 4,112 s each on 16 vCPUs (AMD EPYC, Intel Xeon).", "r²SCAN+rVV10 force constants in VASP, 4 runs (96 to 101 atoms): 1,029 to 2,439 s each on 16 vCPUs (AMD EPYC).", "r²SCAN+rVV10 elastic constants in VASP, 6 runs (96 to 101 atoms): 1,828 to 4,863 s each on 16 vCPUs (AMD EPYC, Intel Xeon).", "HSE06 levels in VASP, 4 runs (96 to 101 atoms): 378 to 626 s each on 16 vCPUs (AMD EPYC, Intel Xeon).", "r²SCAN optical spectrum in VASP, 4 runs (96 to 101 atoms): 1,249 to 2,004 s each on 16 vCPUs (AMD EPYC, Intel Xeon).", "r²SCAN response to a field in VASP (again, by damped steps, as the Born charges had missed their sum rule) (101 atoms): 2,587 s on 16 vCPUs (Intel Xeon)."]}